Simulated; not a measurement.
{"formula": "Co4Al3Ge", "space_group": "Pmmm", "property": "altermagnetism and spin splitting", "method": {"name": "r²SCAN", "program": "dft", "known_error": "Its classing of a given order agreed with a second analysis for all 137 antiferromagnets in our tests, so it is as sure as the calculated order and structure."}, "notes": ["The remaining notes are on the crystal's structure and ground state.", "r²SCAN puts the magnetic metals Cr, Fe and Co too low in energy beside many of their compounds, so one that has been made can seem unstable, most of all where that element is among its competing phases.", "r²SCAN can give a metal moments that are too large, or that the real one lacks, and can choose the wrong order."], "caution": "The crystal's structure or ground state is in some doubt; see the notes after the results.", "structure": {"cell": {"a": 2.887, "b": 3.994, "c": 7.982}, "sites": [["Co", "1a", 0, 0, 0], ["Co", "1c", 0, 0, 0.5], ["Co", "2r", 0, 0.5, 0.2565], ["Al", "1f", 0.5, 0.5, 0], ["Al", "2s", 0.5, 0, 0.2448], ["Ge", "1h", 0.5, 0.5, 0.5]], "relaxed_in": "r²SCAN", "starting_structure": "a calculated one from the Alexandria database"}, "values": {"is_altermagnet": false, "largest_spin_moment_within_a_sphere_μB": 0.78}, "ground_state": {"method": "r²SCAN", "program": "dft", "energy_above_hull_meV_per_atom": 27, "magnetic_order": "antiferromagnetic"}, "notes_on_the_results": {"notes": ["In the calculated order, spins are opposed in half of the Co2–Co3 pairs at 2.79 Å and in half of the Co1–Co3 pairs at 2.86 Å. An element's sites are numbered as they come in the structure. The real crystal's pattern can be another.", "It isn't an altermagnet, since a translation takes one spin's atoms to the other's, which makes the two spins' bands the same at every k-point. None of the orders that were searched is one.", "The remaining notes are on the crystal's structure and ground state.", "In its magnetic order, a distortion strains the crystal by up to 1.4%, which is averaged out in the structure that is given."]}}